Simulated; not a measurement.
{"formula": "Rb3BP2", "space_group": "C2/c", "property": "electronic permittivity and Born charges", "method": {"name": "HSE06 perturbation theory, with the ions held, on the structure from r²SCAN+rVV10", "program": "dft", "known_error": "In our tests of HSE06 on 19 crystals without moments, the electronic permittivity was typically 2% from the measured one, and at worst 35% too low."}, "notes": ["The indices and the reflectance, at normal incidence, hold well below the gap and above the vibrations, and the polarisability is by Clausius and Mossotti's relation. A single permittivity is a mean over directions, and the single index and the reflectance follow from the mean electronic permittivity. The principal indices are listed lowest first, and the birefringence is their spread.", "Tensors have x along a and y in the plane of a and b, and a Born tensor is that of the atom at its site's listed position, with a row for each direction of the field. An element's sites are numbered in the structure's order.", "The structure's stability wasn't tested in HSE06.", "The remaining notes are on the crystal's structure and ground state.", "The gap in r²SCAN+rVV10 is typically 20 to 30% too narrow, by our tests."], "structure": {"cell": {"a": 9.472, "b": 9.154, "c": 9.412, "beta": 110.79}, "sites": [["Rb", "4e", 0, 0.1545, 0.25], ["Rb", "8f", 0.2069, 0.4493, 0.9836], ["B", "4e", 0, 0.7829, 0.25], ["P", "8f", 0.1221, 0.22, 0.6447]], "relaxed_in": "r²SCAN+rVV10", "starting_structure": "a measured one from the Crystallography Open Database"}, "values": {"electronic_permittivity": 4.0, "refractive_index": 2.0, "principal_refractive_indices": [1.847, 1.855, 2.267], "birefringence": 0.42, "reflectance_below_the_gap": 0.111, "electronic_polarisability_Å3_per_formula_unit": 22.8, "electronic_permittivity_tensor": [[4.68, 0, -0.75], [0, 3.41, 0], [-0.75, 0, 3.9]], "born_charges_e": [{"site": "Rb1", "mean": 1.22, "tensor": [[1.3, 0, -0.12], [0, 1.11, 0], [-0.08, 0, 1.27]]}, {"site": "Rb2", "mean": 1.06, "tensor": [[0.99, 0.05, 0.11], [0.05, 1.14, 0.06], [0.1, 0.07, 1.05]]}, {"site": "B", "mean": 0.78, "tensor": [[2.69, 0, -2.16], [0, -0.87, 0], [-2.17, 0, 0.52]]}, {"site": "P", "mean": -2.07, "tensor": [[-2.99, -0.09, 1.03], [-0.03, -1.26, -0.01], [1.03, 0.02, -1.95]]}]}, "ground_state": {"method": "r²SCAN+rVV10", "program": "dft", "energy_above_hull_meV_per_atom": 0, "magnetic_order": "none"}, "run_times": {"this_property": ["HSE06 single point (12 atoms, 12 k-points): 10 s on 16 vCPUs (AMD EPYC).", "HSE06 DFPT permittivity and Born charges with their ground state (12 atoms, 12 k-points, further k-points of its own for the field's response): 75 s on 16 vCPUs (AMD EPYC).", "Together these used 23 vCPU-minutes."]}}